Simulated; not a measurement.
{"formula": "CaFeSi2O6", "space_group": "C2/c", "property": "the elastic constants, and the bulk, shear and Young's moduli", "method": {"name": "small strains, starting from the crystal as relaxed in r²SCAN+U (U = 2.5 eV on Fe)", "program": "our DFT code", "run_in": "r²SCAN+U", "as_run": ["Our DFT code strained the relaxed crystal, in r²SCAN+U."], "by_quantity": ["bulk modulus: r²SCAN+U, Hill's mean"], "in_general": "The cell is strained slightly along each independent direction, its atoms are relaxed, and the elastic constants are read from the stresses, in the ground state's own method and magnetic order. The moduli are Hill's means for a dense polycrystal at 0 K. They say how a perfect crystal gives at first, and nothing of when it yields or breaks. Our DFT code, VASP or ABINIT gives the forces and stresses, and our own scripts fit the constants to them. Outside our DFT code they also relax the atoms, and they correct VASP's stress for its cutoff."}, "notes": ["Our DFT code strained the relaxed crystal, in r²SCAN+U."], "values": {"bulk_modulus_in_GPa": 117, "shear_modulus_in_GPa": 51, "Young's_modulus_in_GPa": 134}, "structure": {"cell": {"a": 9.85, "b": 9.031, "c": 5.256, "beta": 104.67}, "sites": [["Ca", "4e", 0, 0.1999, 0.25], ["Fe", "4e", 0, 0.5911, 0.25], ["Si", "8f", 0.2118, 0.0927, 0.7658], ["O", "8f", 0.1199, 0.4085, 0.1545], ["O", "8f", 0.1359, 0.2461, 0.6751], ["O", "8f", 0.15, 0.0199, 0.0061]], "relaxed_in": "r²SCAN+U (U = 2.5 eV on Fe)", "starting_structure": "a measured one from the Crystallography Open Database"}, "notes_on_the_results": {"notes": ["Elastic constants in GPa (atoms relaxed under strains of about 1%, x along a and y in the plane of a and b): C₁₁ = 213, C₁₂ = 88.0, C₁₃ = 66.1, C₂₂ = 175, C₂₃ = 67.2, C₃₃ = 264, C₄₄ = 67.8, C₅₅ = 44.9, C₆₆ = 25.9, C₁₅ = 18.1, C₂₅ = 13.6, C₃₅ = 27.6, C₄₆ = −7.3.", "A polycrystal, by Hill's mean: bulk modulus 117 GPa, shear modulus 51.0 GPa, Young's modulus 134 GPa, Poisson's ratio 0.31."]}, "run_times": {"this_calculation": ["Our DFT code, r²SCAN+U relaxation in a fixed cell for the elastic constants, 9 runs (40 atoms, 54 k-points, spin-polarised): from 69 s (3 steps) to 6.7 min (7 steps) on 16 vCPUs, summing to 34 min."]}}